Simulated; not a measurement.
{"formula": "GaPOS3", "space_group": "P1", "property": "Bader charges", "method": {"name": "r²SCAN, with Bader's analysis of the density", "program": "our DFT code", "known_error": "In our tests on over 100 crystals, our DFT code's and VASP's mean charges of an element differed by 0.01 e in the median, and by about 0.3 e at most, in perchlorates, where our DFT code's match a calculation with all the electrons."}, "notes": ["A Bader charge is not an oxidation state: in a salt it's usually smaller, and in an alloy it also counts how the atoms share the space.", "Our own script averages the atoms' charges, and gives any maximum of the density on a bond between two like atoms of a non-metal or metalloid to those atoms.", "The remaining notes are on the crystal's structure and ground state.", "The gap in r²SCAN is typically 20 to 30% too narrow, by our tests."], "values": {"mean_charges_e": {"Ga": 1.49, "P": 2.25, "O": -1.46, "S": -0.76}, "mean_basin_volumes_Å3": {"Ga": 11.9, "P": 8.1, "O": 17.5, "S": 29.2}}, "structure": {"cell": {"a": 5.267, "b": 5.681, "c": 5.624, "alpha": 119.63, "beta": 115.01, "gamma": 91.4}, "sites": [["Ga", "1a", 0, 0, 0], ["P", "1a", 0.7671, 0.2409, 0.4839], ["O", "1a", 0.8597, 0.0136, 0.2656], ["S", "1a", 0.1234, 0.5986, 0.7836], ["S", "1a", 0.4222, 0.3528, 0.2632], ["S", "1a", 0.6344, 0.1056, 0.7001]], "relaxed_in": "r²SCAN", "starting_structure": "a calculated one from the Open Quantum Materials Database"}, "ground_state": {"method": "r²SCAN", "program": "our DFT code", "energy_above_hull_meV_per_atom": 61, "magnetic_order": "none"}, "run_times": {"this_property": ["Our DFT code, r²SCAN single point with Bader charges (6 atoms, 7×7×7 k-mesh): 24 s on 4 vCPUs (AMD EPYC)."]}}